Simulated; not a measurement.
{"formula": "BaSe", "space_group": "Fm-3m", "property": "relaxed structure and ground state", "method": {"name": "optB86b-vdW", "program": "VASP 6.6.1", "in_general": "The crystal is relaxed with density functional theory in VASP, a plane-wave PAW code, using optB86b-vdW, a nonlocal van der Waals functional, with spin. DFT starts from a learned potential's guess (PET-MAD or PET-OMat) where that lies near the starting structure, and from the starting structure too where the guess goes far. A few collinear magnetic orders are tried wherever a moment survives, and the relaxation keeps the starting symmetry unless such an order lowers it. All this is at 0 K, for perfectly ordered crystals, without zero-point energy, spin–orbit coupling or a Hubbard U. VASP gives the energies, forces and stresses, and our own optimiser moves the atoms and the cell, with the stress corrected for the finite cutoff."}, "structure": {"cell": {"a": 6.591}, "sites": [["Ba", "4a", 0, 0, 0], ["Se", "4b", 0.5, 0.5, 0.5]], "relaxed_in": "optB86b-vdW", "starting_structure": "a measured one from the Crystallography Open Database", "before_relaxation": {"space_group": "Fm-3m", "cell": {"a": 6.6}, "sites": [["Ba", "4a", 0, 0, 0], ["Se", "4b", 0.5, 0.5, 0.5]]}}, "values": {"volume_Å3_per_atom": 35.79, "density_g_per_cm3": 5.02, "formation_energy_eV_per_atom": -2.143, "band_gap_eV": 1.94, "least_direct_gap_eV": 2.13, "magnetic_order": "none"}, "measured": ["Measured at an unlisted temperature: a = 6.600 Å (Wyckoff, Crystal Structures, volume 1, 1963; COD 9008601). The relaxed volume is 0.4% smaller."], "notes_on_the_results": {"notes": ["Relaxed BaSe: space group Fm-3m, 2 atoms in the primitive cell, 35.79 Å³ per atom, 5.02 g/cm³", "Neighbours: Ba has 6 Se at 3.30 Å [BaSe₆ octahedron]. Se has 6 Ba at 3.30 Å.", "Formation energy: −2.143 eV per atom, from bcc Ba (space group Im-3m) and trigonal Se (space group P3_121).", "Magnetism: no moments survive from a start with parallel spins.", "Band gap (optB86b-vdW): 1.94 eV, indirect, from Γ to X. The least direct gap is 2.13 eV, at X."]}, "run_times": {"this_calculation": ["VASP, optB86b-vdW single point (2 atoms, 4×4×4 k-mesh, spin-polarised, light settings): 14 s on 16 vCPUs (AMD EPYC).", "The learned potential PET-OMat, finite-difference Hessian to precondition DFT's relaxation, 2 runs (2 atoms): 8 to 9 s each on 4 vCPUs (AMD EPYC).", "VASP, optB86b-vdW relaxation, 2 runs (2 atoms, 3 steps): 32 s (4×4×4 k-mesh) and 36 s (7×7×7 k-mesh) on 16 vCPUs.", "VASP, optB86b-vdW single point with band energies (2 atoms, 5×5×5 k-mesh, bands at 71 k-points): 28 s on 16 vCPUs (AMD EPYC).", "Together these used 30 vCPU-minutes."]}}